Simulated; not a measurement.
{"formula": "TlCo2SbCl8", "space_group": "C2/m", "property": "magnetic ground state among collinear orders", "method": {"name": "r²SCAN+U+rVV10 (U = 2.3 eV on Co)", "program": "dft", "known_error": "On oxides and halides with a U in our tests, it told rightly whether a magnet has a net moment or is an antiferromagnet in 158 of 184, missed measured ordered moments by 0.3 μB on average, and gave an order to 10 of 11 that really have none. Its competing phases and elements may have used any of our builds. Put on one zero, their energies agreed within 0.13 meV per atom in nine of ten, but about one magnetic run in fifty ended in another state."}, "notes": ["The moments are spins alone, and a site's is that within a sphere whose radius is about 0.4 of its atom's shortest bond.", "A label such as Cl1 counts that element's sites, in the structure's order.", "The values with spin–orbit coupling rest on a further run, with no atom moved and the spins started along c. All the others leave it out.", "In our tests on five chlorides and bromides, the gap in r²SCAN with a U was up to 1.5 eV too narrow."], "caution": "Some of these results are doubtful; see the notes after them.", "structure": {"cell": {"a": 10.054, "b": 7.24, "c": 9.2, "beta": 98.76}, "sites": [["Tl", "2a", 0, 0, 0], ["Co", "4i", 0.3951, 0, 0.7269], ["Sb", "2c", 0, 0, 0.5], ["Cl", "4i", 0.2618, 0, 0.4999], ["Cl", "4i", 0.3137, 0, 0.9365], ["Cl", "8j", 0.0358, 0.2494, 0.7172]], "relaxed_in": "r²SCAN+U+rVV10 (U = 2.3 eV on Co)", "starting_structure": "a calculated one from the Alexandria database"}, "values": {"magnetic_order": "antiferromagnetic", "kind_of_order_is_decided_in_this_method": true, "net_moment_μB_per_formula_unit": 0.0, "site_moments_μB": {"Co": [2.56, -2.56], "Cl1": [0.03, -0.03], "Cl2": [0.06, -0.06], "Cl3": [0.04, -0.04]}, "with_spin_orbit": {"sizes_of_spin_moments_μB": {"Co": 2.56}}, "without_it_on_the_same_k_points": {"sizes_of_spin_moments_μB": {"Co": 2.56}}, "list_of_orders": [{"order": "the ground state's order (spins opposed in all of the Co–Co pairs at 4.96 Å, all at 5.14 Å and all at 5.95 Å)", "energy_meV_per_magnetic_atom": -2.0}, {"order": "spins opposed in none of the Co–Co pairs at 4.96 Å, all at 5.14 Å and half at 5.95 Å", "energy_meV_per_magnetic_atom": -1.8}, {"order": "spins opposed in all of the Co–Co pairs at 4.96 Å, none at 5.14 Å and all at 5.95 Å", "energy_meV_per_magnetic_atom": -1.5}, {"order": "spins opposed in none of the Co–Co pairs at 4.96 Å, none at 5.14 Å and half at 5.95 Å", "energy_meV_per_magnetic_atom": -1.5}, {"order": "parallel spins", "energy_meV_per_magnetic_atom": 0}]}, "ground_state": {"method": "r²SCAN+U+rVV10", "program": "dft", "energy_above_hull_meV_per_atom": 101}, "notes_on_the_results": {"notes": ["By their coarse meshes of k-points, the list's energies can be several meV off.", "Spins are opposed in all of the Co–Co pairs at 4.96 Å and in all at 5.14 Å. The spins form alternating (001) layers, 4.1 to 5.0 Å apart.", "This is the lowest state found from 18 collinear starts. The list's distances and energies, per Co, are from rougher runs with fewer k-points, on the structure relaxed from parallel spins. With the full k-points, and relaxed only where that promised a gain, this state lies 2.0 meV per Co below parallel spins. Relaxing this order promised next to no gain, so its structure is the one to which the parallel start relaxed. The list leaves out further states, from −1.4 up.", "The electrons with a U may settle in several states, and this is the lowest that a search found in this cell."]}}